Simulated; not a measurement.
{"formula": "La2PdCu3Sb4", "space_group": "P-4m2", "property": "Bader charges", "method": {"name": "r²SCAN, with Bader's analysis of the density", "program": "our DFT code", "known_error": "In our tests on over 100 crystals, our DFT code's and VASP's mean charges of an element differed by 0.01 e in the median, and by about 0.3 e at most, in perchlorates, where our DFT code's match a calculation with all the electrons."}, "notes": ["Sites are numbered by element in the order of the structure's list, and are given only where an element's atoms differ by 0.05 e or more.", "A Bader charge is not an oxidation state: in a salt it's usually smaller, and in an alloy it also counts how the atoms share the space.", "Our own script averages the atoms' charges, and gives any maximum of the density on a bond between two like atoms of a non-metal or metalloid to those atoms.", "Electrons between the atoms, as in an electride, count as an atom's unless the density has a maximum there.", "The values leave out spin–orbit coupling."], "structure": {"cell": {"a": 4.599, "c": 10.476}, "sites": [["La", "2g", 0, 0.5, 0.2378], ["Pd", "1a", 0, 0, 0], ["Cu", "1b", 0.5, 0.5, 0], ["Cu", "2g", 0, 0.5, 0.6271], ["Sb", "1c", 0.5, 0.5, 0.5], ["Sb", "1d", 0, 0, 0.5], ["Sb", "2g", 0, 0.5, 0.867]], "relaxed_in": "r²SCAN", "starting_structure": "a calculated one from the Alexandria database"}, "values": {"mean_charges_e": {"La": 1.58, "Pd": -0.69, "Cu": -0.16, "Sb": -0.5}, "charges_of_unlike_sites_e": {"Cu1": -0.07, "Cu2": -0.21, "Sb1": -0.42, "Sb2": -0.42, "Sb3": -0.58}, "mean_basin_volumes_Å3": {"La": 23.4, "Pd": 20.8, "Cu": 15.6, "Sb": 26.8}}, "ground_state": {"method": "r²SCAN", "program": "our DFT code", "energy_above_hull_meV_per_atom": 56, "magnetic_order": "none"}, "run_times": {"this_property": ["Our DFT code, r²SCAN single point with Bader charges (10 atoms, 384 k-points): 53 s on 4 vCPUs (AMD EPYC)."]}}